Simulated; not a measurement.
{"formula": "Rb2FeSe3", "space_group": "Cmcm", "property": "altermagnetism and spin splitting", "method": {"name": "r²SCAN+rVV10", "program": "dft", "known_error": "Its classing of a given order agreed with a second analysis for all 137 antiferromagnets in our tests, so it is as sure as the calculated order and structure."}, "notes": ["The remaining notes are on the crystal's structure and ground state.", "Without a U, r²SCAN+rVV10 can turn an insulating sulfide or selenide with moments into a metal, as r²SCAN did GaV₄S₈ in our tests, though most such metals had no gap in HSE06 either.", "r²SCAN+rVV10 can give a metal moments that are too large, or that the real one lacks, and can choose the wrong order."], "values": {"is_altermagnet": false, "largest_spin_moment_within_a_sphere_μB": 3.41}, "structure": {"cell": {"a": 12.608, "b": 9.379, "c": 6.073}, "sites": [["Rb", "8g", 0.1467, 0.1654, 0.25], ["Fe", "4c", 0, 0.5957, 0.25], ["Se", "4c", 0, 0.8437, 0.25], ["Se", "8e", 0.3619, 0, 0]], "relaxed_in": "r²SCAN+rVV10", "starting_structure": "a calculated one from the Alexandria database"}, "ground_state": {"method": "r²SCAN+rVV10", "program": "dft", "energy_above_hull_meV_per_atom": 72, "magnetic_order": "antiferromagnetic"}, "notes_on_the_results": {"notes": ["In the calculated order, spins are opposed in all of the Fe–Fe pairs at 3.53 Å. The real crystal's pattern can be another.", "It isn't an altermagnet, since an inversion takes one spin's atoms to the other's, which makes the two spins' bands the same at every k-point. None of the orders that were searched is one."]}}